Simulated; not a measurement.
{"formula": "GaN", "space_group": "P6_3mc", "property": "relaxed structure and ground state", "method": {"name": "BLYP", "program": "dft", "in_general": "The crystal is relaxed with density functional theory in a plane-wave PAW code, using BLYP, a GGA functional, with spin. DFT starts from a learned potential's guess (PET-MAD or PET-OMat) where that lies near the starting structure, and from the starting structure too where the guess goes far. A few collinear magnetic orders are tried wherever a moment survives, and the relaxation keeps the starting symmetry unless such an order lowers it. All this is at 0 K, for perfectly ordered crystals, without zero-point energy, spin–orbit coupling, a Hubbard U or long-range dispersion forces."}, "structure": {"cell": {"a": 3.251, "c": 5.303}, "sites": [["Ga", "2b", "1/3", "2/3", 0], ["N", "2b", "1/3", "2/3", 0.3765]], "relaxed_in": "BLYP", "starting_structure": "a calculated one from the Materials Project", "before_relaxation": {"space_group": "P6_3mc", "cell": {"a": 3.189, "c": 5.192}, "sites": [["Ga", "2b", "1/3", "2/3", 0], ["N", "2b", "1/3", "2/3", 0.3768]]}}, "values": {"volume_Å3_per_atom": 12.14, "density_g_per_cm3": 5.73, "formation_energy_eV_per_atom": -0.348, "band_gap_eV": 1.58, "least_direct_gap_eV": 1.58, "magnetic_order": "none"}, "notes_on_the_results": {"notes": ["Relaxed GaN: space group P6_3mc, 4 atoms in the primitive cell, 12.14 Å³ per atom, 5.73 g/cm³", "Neighbours: Ga has 4 N (3 at 1.99 and 1 at 2.00 Å) [GaN₄ tetrahedron]. N has 4 Ga (3 at 1.99 and 1 at 2.00 Å). The shortest Ga–Ga distance is 3.25 Å.", "Formation energy: −0.348 eV per atom, from α-Ga (space group Cmce) and N₂ molecules.", "Magnetism: no moments survive from a start with parallel spins.", "Band gap (BLYP): 1.58 eV, direct, at Γ."]}, "run_times": {"this_calculation": ["BLYP single point, 2 runs (4 atoms): 3 s (245 k-points, spin-polarised) and 3 s (1,008 k-points) on 4 vCPUs (Intel Xeon).", "BLYP relaxation (4 atoms, 245 k-points, 8 steps): 13 s on 4 vCPUs (Intel Xeon).", "BLYP single point with band energies, 2 runs (4 atoms, 245 k-points): 1 s (bands at 3 k-points) and 2 s (bands at 125 k-points) on 4 vCPUs (Intel Xeon).", "Together these used 88 vCPU-seconds."]}}